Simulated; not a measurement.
{"formula": "Sr2YFeO5", "space_group": "Cmc2_1", "property": "electric field gradients and quadrupole couplings", "method": {"name": "r²SCAN+U (U = 2.5 eV on Fe)", "program": "dft", "known_error": "In our tests on 74 crystals, none a known magnet or with a U, 83 quadrupole couplings lay typically 10% from the measured ones, but small ones can be far off, and in four salts with nearly degenerate d orbitals Fe's Mössbauer splittings were mostly 1.6 to 3 times too large."}, "notes": ["The gradients are for atoms at rest. Vzz is the tensor's principal value of largest size. A coupling is the size of eQVzz/h, for the isotope's tabulated quadrupole moment Q (Stone, IAEA, INDC(NDS)-0833, 2021). A site's number counts its element's sites in the structure's order.", "The gradients are those of the magnetic state, whose order, uneven filling of the orbitals or slight distortion can give a site a gradient or an asymmetry that the structure's symmetry forbids. Where it makes a site's atoms differ, the largest is given. An NQR line leaves out the hyperfine field of that order, which would split it.", "The remaining notes are on the crystal's structure and ground state.", "In our tests on oxides, the gap in r²SCAN with a U missed measured ones by 0.5 eV on average, and was about as often too wide as too narrow.", "r²SCAN+U can choose the wrong magnetic order, or give one to a crystal that really has none."], "caution": "Some of these results are doubtful; see the notes after them.", "structure": {"cell": {"a": 3.4, "b": 14.204, "c": 10.716}, "sites": [["Sr", "4a", 0, 0.1167, 0], ["Sr", "4a", 0, 0.1332, 0.4207], ["Y", "4a", 0, 0.2146, 0.7026], ["Fe", "4a", 0, 0.4947, 0.2358], ["O", "4a", 0, 0.0491, 0.6752], ["O", "4a", 0, 0.2881, 0.0621], ["O", "4a", 0, 0.3, 0.3394], ["O", "4a", 0, 0.3741, 0.6964], ["O", "4a", 0, 0.4979, 0.9098]], "relaxed_in": "r²SCAN+U (U = 2.5 eV on Fe)", "starting_structure": "a calculated one from the Alexandria database"}, "values": {"sites": {"Sr1": {"Vzz_1e21_V_per_m2": -6.08, "asymmetry": 0.06, "isotope": "87Sr", "quadrupole_coupling_size_MHz": 44.8, "highest_NQR_line_MHz": 7.47}, "Sr2": {"Vzz_1e21_V_per_m2": -8.2, "asymmetry": 0.77, "isotope": "87Sr", "quadrupole_coupling_size_MHz": 60.5, "highest_NQR_line_MHz": 9.58}, "Y": {"Vzz_1e21_V_per_m2": -8.8, "asymmetry": 0.57}, "Fe": {"Vzz_1e21_V_per_m2": 3.23, "asymmetry": 0.0}, "O1": {"Vzz_1e21_V_per_m2": 3.63, "asymmetry": 0.46, "Vzz_axis": "along a", "isotope": "17O", "quadrupole_coupling_size_MHz": 2.25, "highest_NQR_line_MHz": 0.65}, "O2": {"Vzz_1e21_V_per_m2": -0.88, "asymmetry": 0.04, "Vzz_axis": "at 49° to its shortest bond (to Y)", "isotope": "17O", "quadrupole_coupling_size_MHz": 0.544, "highest_NQR_line_MHz": 0.163}, "O3": {"Vzz_1e21_V_per_m2": 1.2, "asymmetry": 0.59, "Vzz_axis": "at 89° to its shortest bond (to Y)", "isotope": "17O", "quadrupole_coupling_size_MHz": 0.741, "highest_NQR_line_MHz": 0.21}, "O4": {"Vzz_1e21_V_per_m2": -1.97, "asymmetry": 0.86, "Vzz_axis": "along a", "isotope": "17O", "quadrupole_coupling_size_MHz": 1.22, "highest_NQR_line_MHz": 0.33}, "O5": {"Vzz_1e21_V_per_m2": 3.6, "asymmetry": 0.38, "Vzz_axis": "along c (towards a neighbouring Fe)", "isotope": "17O", "quadrupole_coupling_size_MHz": 2.23, "highest_NQR_line_MHz": 0.651}}}, "ground_state": {"method": "r²SCAN+U", "program": "dft", "energy_above_hull_meV_per_atom": 47, "magnetic_order": "antiferromagnetic"}, "notes_on_the_results": {"notes": ["By Löwdin's projections, O1's p orbital along the axis of Vzz holds 1.67 electrons, and the two across it 1.73 each on average; O4's p orbital along the axis of Vzz holds 1.72 electrons, and the two across it 1.67 each on average; O5's p orbital along the axis of Vzz holds 1.64 electrons, and the two across it 1.71 each on average. These counts move charge from anions to cations, so they compare only between sites with like neighbours, and to about 0.03 electron. In our tests an imbalance of under 0.2 electron followed the gradient poorly.", "Where the asymmetry is near 1, Vzz's sign and axis say little."]}, "run_times": {"this_property": ["r²SCAN+U single point with electric field gradients (36 atoms, 90 k-points, spin-polarised): 63 s on 16 vCPUs (AMD EPYC).", "r²SCAN+U single point (36 atoms, 90 k-points, spin-polarised): 90 s on 16 vCPUs (AMD EPYC).", "Together these used 41 vCPU-minutes."]}}